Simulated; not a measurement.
{"formula": "AgMnO2", "space_group": "C2/m", "property": "refractive index and optical absorption", "method": {"name": "r²SCAN+U by independent particles, moved to HSE06's gap, without excitons, local fields, phonons or spin–orbit coupling", "program": "dft", "known_error": "We have no test on magnets, and in our tests on 54 other crystals with direct gaps over 1.2 eV, it missed the refractive index measured below the gap by 3% on average."}, "notes": ["In a magnet one shift for all transitions is crude, and those within an ion's own shell, which colour many such crystals, are missing. Its magnetic order, with its orbitals, has less symmetry than the given structure, and so adds to any difference between polarisations. Domains, or warmth, would average that part out.", "The onsets share the error of HSE06's gap. In our tests on 44 magnetic insulators of 3d metals, HSE06 missed the measured gap, mostly an edge of absorption, by 0.7 eV on average, and was usually too wide.", "The remaining notes are on the crystal's structure and ground state.", "In our tests on oxides, the gap in r²SCAN with a U missed measured ones by 0.5 eV on average, and was about as often too wide as too narrow.", "r²SCAN+U can choose the wrong magnetic order, or give one to a crystal that really has none."], "caution": "The crystal's structure or ground state is in some doubt; see the notes after the results.", "structure": {"cell": {"a": 5.595, "b": 2.901, "c": 6.348, "beta": 101.94}, "sites": [["Ag", "2a", 0, 0, 0], ["Mn", "2d", 0, 0.5, 0.5], ["O", "4i", 0.099, 0, 0.3353]], "relaxed_in": "r²SCAN+U (U = 1.7 eV on Mn)", "starting_structure": "a calculated one from the Materials Cloud three-dimensional crystals database, as copied in the data set Massive Atomic Diversity"}, "values": {"refractive_index_at_long_wavelengths": 2.42, "electronic_permittivity": 5.86, "refractive_index_at_589_nm": 2.59, "refractive_index_at_589_nm_by_polarisation": {"at 49° from a": 2.43, "at 37° from c": 2.55, "at 7° from b": 2.78}, "birefringence_at_long_wavelengths": 0.307, "birefringence_at_589_nm": 0.348, "abbe_number": null, "onset_of_direct_absorption_at_1_per_μm_eV": 2.67, "onset_above_band_gap_eV": 0.27, "onset_of_direct_absorption_at_10_per_μm_eV": 2.96, "direct_absorption_at_589_nm_per_μm": 0, "efficiency_of_an_ideal_solar_cell_0.5_μm_thick_by_direct_absorption_percent": 8.0}, "ground_state": {"method": "r²SCAN+U", "program": "dft", "energy_above_hull_meV_per_atom": 0, "magnetic_order": "antiferromagnetic"}, "notes_on_the_results": {"notes": ["Every transition is moved up by 1.32 eV, which makes the least direct gap 2.67 eV, as in HSE06. The band gap in HSE06 is 2.40 eV, and without phonons nothing is absorbed between the two.", "The transition across r²SCAN+U's least direct gap is weak: its Kane energy 2|p|²/m is 0.37 eV, as a mean over polarisations. The first transition at that point whose mean Kane energy is 1 eV or more lies 2.25 eV higher.", "Some polarisation reaches 1 per μm at 2.67 eV, and at 2.86 eV all of them do, a spread of 0.19 eV. The first polarisation lies at 33° from a and the last at 24° from c, 90° apart.", "Up to 10 eV, the mean ε₂, smoothed, has a peak of 9.9 at 6.0 eV.", "The mean index rises by 0.2008 from 656 to 486 nm, for an Abbe number of 7.9, which doesn't count, since the crystal absorbs at or near those wavelengths.", "Sunlight (AM1.5G) offers 7.5 mA/cm² above the band gap of 2.40 eV, of which a film 500 nm thick on a mirror, with no reflection at its front, absorbs 4.2 by direct transitions. With only the radiative loss of a perfect absorber with that gap, a film's efficiency would be 8.0%.", "The remaining notes are on the crystal's structure and ground state.", "In its magnetic order, a distortion strains the crystal by up to 0.3%, which is averaged out in the structure that is given."]}, "run_times": {"this_property": ["HSE06 single point with band energies (8 atoms, 72 k-points, bands at 6 k-points, spin-polarised): 19 s on 16 vCPUs (AMD EPYC).", "r²SCAN+U single point with independent-particle optics, 2 runs (8 atoms, 390 k-points, spin-polarised): 22 s (1 k-point for the optics, 21 empty bands) and 4.8 min (34 empty bands) on 16 vCPUs (AMD EPYC).", "Together these used 88 vCPU-minutes."]}}